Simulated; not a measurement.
{"formula": "Sr3Al2NbO9", "space_group": "P-3m1", "property": "magnetic ground state among collinear orders", "method": {"name": "r²SCAN", "program": "dft", "known_error": "On oxides and halides that come out as metals without a U in our tests, it told rightly whether a magnet has a net moment or is an antiferromagnet in 25 of 44, and gave moments to 32 of 38 that have no magnetic order. Its competing phases and elements may have used any of our builds. Put on one zero, their energies agreed within 0.13 meV per atom in nine of ten, but about one magnetic run in fifty ended in another state."}, "notes": ["The moments are spins alone, and a site's is that within a sphere whose radius is about 0.4 of its atom's shortest bond.", "A label such as O1 counts that element's sites, in the structure's order.", "r²SCAN can give a metal moments that are too large, or that the real one lacks, and can choose the wrong order."], "caution": "Some of these results are doubtful; see the notes after them.", "structure": {"cell": {"a": 5.453, "c": 6.724}, "sites": [["Sr", "1a", 0, 0, 0], ["Sr", "2d", "1/3", "2/3", 0.3239], ["Al", "2d", "1/3", "2/3", 0.8394], ["Nb", "1b", 0, 0, 0.5], ["O", "3e", 0.5, 0, 0], ["O", "6i", 0.1701, 0.8299, 0.671]], "relaxed_in": "r²SCAN", "starting_structure": "a calculated one from the Alexandria database"}, "values": {"magnetic_order": "antiferromagnetic", "kind_of_order_is_decided_in_this_method": false, "net_moment_μB_per_formula_unit": 0.0, "site_moments_μB": {"O1": [0.22, -0.22]}, "list_of_orders": [{"order": "parallel spins", "energy_meV_per_magnetic_atom": 0}, {"order": "the ground state's order (spins opposed in all of the O1–O1 pairs at 6.72 Å)", "energy_meV_per_magnetic_atom": 2.9}, {"order": "no moments", "energy_meV_per_magnetic_atom": 17.8}]}, "ground_state": {"method": "r²SCAN", "program": "dft", "energy_above_hull_meV_per_atom": 36}, "notes_on_the_results": {"notes": ["By their coarse meshes of k-points, the list's energies can be several meV off.", "The magnetic order is undecided, since the lowest states are too close to rank with confidence. One of them has a net moment of 1.0 μB per formula unit, and the values are for another. Spins are parallel out to 5.45 Å, and opposed in all of the O1–O1 pairs at 6.72 Å and in none at 7.21 Å. The spins form alternating (001) layers, 6.7 Å apart.", "This is the lowest state found from seven collinear starts. The list's distances and energies, per magnetic atom, are from rougher runs with fewer k-points, on the structure relaxed from parallel spins. With the full k-points, and relaxed only where that promised a gain, this state lies 1.4 meV per magnetic atom below parallel spins. Relaxing this order promised next to no gain, so its structure is the one to which the parallel start relaxed. The atoms that count as magnetic here are 1/3 of the O.", "The ground state's Fermi level lies about 0.3 eV below a gap of about 3.4 eV, with 2 holes between them for every 30 atoms. The crystal's carriers and moments are those of holes in its anions' p bands. A functional without exact exchange spreads such holes too far, and so can a hybrid on the same symmetric structure. A real crystal would probably trap them, on single anions or in bonds between two, and not be a magnetic metal."]}}